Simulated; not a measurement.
{"formula": "K3AuGe4", "space_group": "Pmmn", "property": "orbital make-up of the electronic states", "method": {"name": "r²SCAN, with Löwdin's projections of the states", "program": "our DFT code", "known_error": "In our tests on 61 crystals, our DFT code and VASP agreed within 0.05 eV on a centre and 1 point on a share nine times in ten, but another choice of orbitals often changes a share by 10 to 60% of itself, and typically moves a centre by 0.1 eV, or by 0.3 for an early metal's d and 0.7 for a metal's p."}, "notes": ["Our DFT code projects the states on free atoms' orbitals, made orthogonal by Löwdin's method, and our own script averages over energy, so counts and shares are approximate.", "A shell's centre is the mean energy of the middle 80% of its filled states, over all its element's atoms, and its marks are the means around their 10% and 90% points. Its count includes its share of the bonds, so a formally empty shell has one too.", "Energies are from the valence-band top, and states are counted down to −12 eV, or −17 for K 3p, Ge 4s and Ge 4p. A shell may have gaps between its marks, so its centre is a mean and needn't be a level. Weight in a distant band can pull a mark far out, and the centre too.", "The shares of the highest filled and the lowest empty state are means over any states that are degenerate with them. Those within 0.3 eV can differ, since a flatter band nearby can outweigh that state.", "The rest of the states lies in shells that aren't named, such as most elements' outer s, or in no orbital, as between the atoms. Most metals' empty p shells aren't projected on, so their neighbours' counts and shares take in part of that weight.", "These states are calculated without spin–orbit coupling, which would split Au 5d.", "The remaining notes are on the crystal's structure and ground state.", "In an intermetallic compound, boride, carbide or silicide of a transition metal, the gap in r²SCAN can be too wide as well as too narrow."], "structure": {"origin_choice": 2, "cell": {"a": 6.688, "b": 11.918, "c": 6.104}, "sites": [["K", "2a", 0.25, 0.25, 0.0761], ["K", "4e", 0.25, 0.0139, 0.6678], ["Au", "2b", 0.25, 0.75, 0.812], ["Ge", "4e", 0.25, 0.6346, 0.1744], ["Ge", "4f", 0.5462, 0.25, 0.5557]], "relaxed_in": "r²SCAN", "starting_structure": "a measured one from the Crystallography Open Database"}, "values": {"filled_shells": {"K 3p": {"electrons_per_atom": 6.0, "centre_eV": -14.87, "lower_mark_eV": -15.1, "upper_mark_eV": -14.7}, "Au 5d": {"electrons_per_atom": 9.7, "centre_eV": -4.23, "lower_mark_eV": -5.3, "upper_mark_eV": -3.3}, "Ge 4s": {"electrons_per_atom": 1.6, "centre_eV": -7.27, "lower_mark_eV": -11.4, "upper_mark_eV": -2.3}, "Ge 4p": {"electrons_per_atom": 2.9, "centre_eV": -2.13, "lower_mark_eV": -7.4, "upper_mark_eV": -0.5}}, "shares_within_0.3_eV_of_the_valence_band_top_percent": {"Ge 4p": 79, "Au 5d": 10, "Ge 4s": 6, "the rest": 5}, "shares_within_0.3_eV_of_the_conduction_band_bottom_percent": {"Ge 4p": 63, "Ge 4s": 4, "Au 5d": 1, "the rest": 31}, "shares_of_the_highest_filled_state_percent": {"Ge 4p": 74, "Au 5d": 14, "Ge 4s": 7, "the rest": 4}, "shares_of_the_lowest_empty_state_percent": {"Ge 4p": 62, "Ge 4s": 4, "Au 5d": 2, "the rest": 32}}, "ground_state": {"method": "r²SCAN", "program": "our DFT code", "energy_above_hull_meV_per_atom": 0, "magnetic_order": "none"}, "notes_on_the_results": {"notes": ["The highest energy at which K 3p holds most of the states is −14.73 eV, and the next band begins 3.10 eV above that."]}, "run_times": {"this_property": ["Our DFT code, r²SCAN single point with density of states (16 atoms, 48 k-points, 405-point k-mesh for the density of states): 36 s on 16 vCPUs (AMD EPYC)."]}}